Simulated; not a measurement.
{"formula": "CuMn(SeO4)2", "space_group": "C2/m", "property": "electric field gradients and quadrupole couplings", "method": {"name": "r²SCAN+U (U = 3 eV on Cu and 1.7 eV on Mn)", "program": "dft", "known_error": "In our tests on 74 crystals, none a known magnet or with a U, 83 quadrupole couplings lay typically 10% from the measured ones, but small ones can be far off, and in four salts with nearly degenerate d orbitals Fe's Mössbauer splittings were mostly 1.6 to 3 times too large."}, "notes": ["The gradients are for atoms at rest. Vzz is the tensor's principal value of largest size. A coupling is the size of eQVzz/h, for the isotope's tabulated quadrupole moment Q (Stone, IAEA, INDC(NDS)-0833, 2021). A site's number counts its element's sites in the structure's order.", "The gradients are those of the magnetic state, whose order, uneven filling of the orbitals or slight distortion can give a site a gradient or an asymmetry that the structure's symmetry forbids. Where it makes a site's atoms differ, the largest is given. An NQR line leaves out the hyperfine field of that order, which would split it.", "The remaining notes are on the crystal's structure and ground state.", "In our tests on ten oxides and oxychlorides of divalent Cu, the gap in r²SCAN with a U missed measured ones by 0.4 eV on average, and was from 1.0 too narrow to 0.4 too wide.", "r²SCAN+U can choose the wrong magnetic order, or give one to a crystal that really has none.", "Where Cu is beyond divalent, the gap and the moments can be false: r²SCAN with a U gave both to LaCuO₃, whose films are paramagnetic metals (Wang et al., arXiv:2504.07369, 2025).", "With a U, an order of the d orbitals can distort a crystal far more than it really does."], "caution": "Some of these results are doubtful; see the notes after them.", "structure": {"cell": {"a": 10.128, "b": 5.434, "c": 6.757, "beta": 127.21}, "sites": [["Cu", "2a", 0, 0, 0], ["Mn", "2c", 0, 0, 0.5], ["Se", "4i", 0.3936, 0, 0.6654], ["O", "4i", 0.2619, 0, 0.7286], ["O", "4i", 0.3145, 0, 0.3743], ["O", "8j", 0.01, 0.242, 0.7887]], "relaxed_in": "r²SCAN+U (U = 3 eV on Cu and 1.7 eV on Mn)", "starting_structure": "a calculated one from the Alexandria database"}, "values": {"sites": {"Cu": {"Vzz_1e21_V_per_m2": -17.8, "asymmetry": 0.02, "Vzz_axis": "at 89° to its shortest bond (to O)", "isotope": "63Cu", "quadrupole_coupling_size_MHz": 94.7, "highest_NQR_line_MHz": 47.4}, "Mn": {"Vzz_1e21_V_per_m2": -5.1, "asymmetry": 0.83, "isotope": "55Mn", "quadrupole_coupling_size_MHz": 40.7, "highest_NQR_line_MHz": 11.1}, "Se": {"Vzz_1e21_V_per_m2": -5.96, "asymmetry": 0.31}, "O1": {"Vzz_1e21_V_per_m2": 18.2, "asymmetry": 0.23, "isotope": "17O", "quadrupole_coupling_size_MHz": 11.3, "highest_NQR_line_MHz": 3.35}, "O2": {"Vzz_1e21_V_per_m2": 18.2, "asymmetry": 0.13, "isotope": "17O", "quadrupole_coupling_size_MHz": 11.3, "highest_NQR_line_MHz": 3.36}, "O3": {"Vzz_1e21_V_per_m2": 17.0, "asymmetry": 0.38, "isotope": "17O", "quadrupole_coupling_size_MHz": 10.5, "highest_NQR_line_MHz": 3.08}}}, "ground_state": {"method": "r²SCAN+U", "program": "dft", "energy_above_hull_meV_per_atom": 102, "magnetic_order": "antiferromagnetic"}, "notes_on_the_results": {"notes": ["By Löwdin's projections, Cu's d orbitals hold 9.24 electrons, and dxy + dx²−y² − (dxz + dyz)/2 − dz² is −0.69, with z along the axis of Vzz. These counts move charge from anions to cations, so they compare only between sites with like neighbours, and to about 0.03 electron. A positive imbalance makes Vzz more positive, but uneven p orbitals, which aren't counted, often outweigh it.", "Where the asymmetry is near 1, Vzz's sign and axis say little.", "The remaining notes are on the crystal's structure and ground state.", "The crystal's relaxation began in space group P-3m1 with 12 atoms in the primitive cell, and didn't keep that symmetry.", "The electrons with a U may settle in several states, and this is the lowest that a search found in this cell."]}, "run_times": {"this_property": ["r²SCAN+U single point with electric field gradients (24 atoms, 144 k-points, spin-polarised): 63 s on 16 vCPUs (AMD EPYC).", "r²SCAN+U single point (24 atoms, 144 k-points, spin-polarised): 77 s on 16 vCPUs (AMD EPYC).", "Together these used 37 vCPU-minutes."]}}